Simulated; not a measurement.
{"formula": "La3Al2MoO9", "space_group": "P-3m1", "property": "orbital make-up of the electronic states", "method": {"name": "r²SCAN+U (U = 2.7 eV on Mo), with Löwdin's projections of the states", "program": "our DFT code", "known_error": "In our tests on eleven compounds of Cr to Ni, VASP's U, which acts on other orbitals than our DFT code's, gave the d states 1 to 9 points more of the valence edge, in one made the lowest empty state another band's, and moved the d states' centre up by up to 0.4 eV and the anion's p down by up to 0.6 in the five where those were compared, while another choice of orbitals often changes a share by 10 to 60% of itself."}, "notes": ["Our DFT code projects the states on free atoms' orbitals, made orthogonal by Löwdin's method, and our own script averages over energy, so counts and shares are approximate.", "A shell's centre is the mean energy of the middle 80% of its filled states, over all its element's atoms, and its marks are the means around their 10% and 90% points. Its count includes its share of the bonds, so a formally empty shell has one too.", "What a shell has below the lowest energy that is counted, as in the 2s bands of N, O and F, is left out, so its count can be short.", "Energies are from the valence-band top, and states are counted down to −12 eV. A shell may have gaps between its marks, so its centre is a mean and needn't be a level. Weight in a distant band can pull a mark far out, and the centre too.", "The U lowers the filled states of the shell that it acts on and raises the empty ones, so these figures depend on its size.", "The shares of the highest filled and the lowest empty state are means over any states that are degenerate with them. Those within 0.3 eV can differ, since a flatter band nearby can outweigh that state.", "The rest of the states lies in shells that aren't named, such as most elements' outer s, or in no orbital, as between the atoms. Most metals' empty p shells aren't projected on, so their neighbours' counts and shares take in part of that weight.", "The d shell of La is wide enough to take in part of the neighbours' states, so its weight in the filled states can be too high.", "The f shell of La is empty in the free atom, so its count is mixed in from other states, and its weight in the filled states depends much on the projection.", "r²SCAN puts the empty f levels of La too low, so their share of the lowest empty states can be too high.", "The remaining notes are on the crystal's structure and ground state.", "The gap in r²SCAN+U may be too narrow, but a U on Mo or W can also open a gap in a crystal that is really a metal.", "r²SCAN+U can choose the wrong magnetic order, or give one to a crystal that really has none."], "caution": "The crystal's structure or ground state is in some doubt; see the notes after the results.", "values": {"filled_shells": {"La 5d": {"electrons_per_atom": 1.1, "centre_eV": -4.61, "lower_mark_eV": -6.4, "upper_mark_eV": -2.5}, "La 4f": {"electrons_per_atom": 0.2, "centre_eV": -3.49, "lower_mark_eV": -5.8, "upper_mark_eV": -1.2}, "Al 3p": {"electrons_per_atom": 0.6, "centre_eV": -5.92, "lower_mark_eV": -7.1, "upper_mark_eV": -3.9}, "Mo 4d": {"electrons_per_atom": 4.1, "centre_eV": -3.38, "lower_mark_eV": -6.6, "upper_mark_eV": -0.2}, "O 2p": {"electrons_per_atom": 5.0, "centre_eV": -4.26, "lower_mark_eV": -6.6, "upper_mark_eV": -2.5}}, "shares_within_0.3_eV_of_the_valence_band_top_percent": {"Mo 4d": 55, "O 2p": 37, "La 5d": 4, "La 4f": 2, "the rest": 2}, "shares_within_0.3_eV_of_the_conduction_band_bottom_percent": {"La 5d": 80, "La 4f": 11, "O 2p": 1, "Mo 4d": 1, "the rest": 6}, "shares_of_the_highest_filled_state_percent": {"Mo 4d": 53, "O 2p": 38, "La 5d": 3, "La 4f": 2, "the rest": 2}, "shares_of_the_lowest_empty_state_percent": {"La 5d": 91, "Mo 4d": 1, "La 4f": 1, "the rest": 6}}, "structure": {"cell": {"a": 5.455, "c": 6.795}, "sites": [["La", "1a", 0, 0, 0], ["La", "2d", "1/3", "2/3", 0.3219], ["Al", "2d", "1/3", "2/3", 0.8408], ["Mo", "1b", 0, 0, 0.5], ["O", "3e", 0.5, 0, 0], ["O", "6i", 0.1729, 0.8271, 0.683]], "relaxed_in": "r²SCAN+U (U = 2.7 eV on Mo)", "starting_structure": "a calculated one from the Alexandria database"}, "ground_state": {"method": "r²SCAN+U", "program": "our DFT code", "energy_above_hull_meV_per_atom": 73, "magnetic_order": "antiferromagnetic"}, "notes_on_the_results": {"notes": ["The remaining notes are on the crystal's structure and ground state.", "A non-collinear magnetic order, of which none was calculated, is likely to be lower."]}, "run_times": {"this_property": ["Our DFT code, r²SCAN+U single point with density of states (30 atoms, 6×6×6 k-mesh, 12×12×12 k-mesh for the density of states, spin-polarised): 3.3 min on 16 vCPUs (AMD EPYC)."]}}